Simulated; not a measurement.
{"formula": "BeS", "space_group": "F-43m", "property": "the gap in a hybrid whose exact exchange follows the crystal's screening at every distance", "method": {"name": "a range-separated dielectric-dependent hybrid, starting from the crystal as relaxed in r²SCAN", "program": "dft", "run_in": "DD-RSH-CAM", "in_general": "DD-RSH-CAM (Chen et al., 2018, Phys. Rev. Materials 2, 073803) has full exact exchange at short range, and at long range a share 1/ε∞, by r²SCAN. Elements beyond Ni bring spin–orbit coupling, except beside some lanthanides. Zero-point motion is omitted. On 37 semiconductors without O or Cu, at measured cells, its mean error was 0.16 eV, and plain HSE06's 0.22. Many oxides' gaps are 0.5 to 1 eV too wide. The DFT code gives the permittivity, the screening and the levels. Our own scripts fit the range, and find the band edges, taking levels between the k-mesh's points from a like hybrid of shorter range."}, "notes": ["The DFT code calculated the crystal as relaxed in r²SCAN, with no atom moved, and made its orbitals self-consistent in the dielectric-dependent hybrid DD-RSH-CAM. Here its share of exact exchange falls from 100% at short range to 20.2% at long range, and the rest is PBE's. The share is half way down when two electrons are 0.36 Å apart.", "The share at long range is the inverse of the electronic permittivity, which by perturbation theory in r²SCAN is 4.94."], "values": {"band_gap_by_DD-RSH-CAM_in_eV": 4.7, "excess_of_the_least_direct_gap_over_the_band_gap_by_DD-RSH-CAM_in_eV": 2.77, "electronic_permittivity_by_r²SCAN": 4.94, "inverse_range_of_the_screening_in_Å⁻¹": 1.33}, "structure": {"cell": {"a": 4.869}, "sites": [["Be", "4a", 0, 0, 0], ["S", "4c", 0.25, 0.25, 0.25]], "relaxed_in": "r²SCAN", "starting_structure": "a measured one from the Crystallography Open Database"}, "notes_on_the_results": {"notes": ["The inverse range, μ = 1.33 Å⁻¹, is fitted to the screening, as calculated at 112 wavevectors in the random-phase approximation on r²SCAN's bands.", "Band gap in DD-RSH-CAM, without spin–orbit coupling: 4.70 eV, indirect, from Γ to X. The least direct gap is 7.47 eV, at a point near k = (0.07, 0.07, 0). Here k is in the reciprocal axes of the conventional cell."]}, "run_times": {"this_calculation": ["r²SCAN DFPT permittivity and Born charges with their ground state (2 atoms, 7×7×7 k-mesh, 8×8×8 k-mesh for the field's response in a reduced basis): 6 s on 4 vCPUs (AMD EPYC).", "RPA@r²SCAN dielectric matrix at one q-point with its ground state (2 atoms, 16 k-points, 259 empty bands, 150 eV screening cutoff): 2 s on 4 vCPUs (Intel Xeon).", "DD-RSH-CAM single point (2 atoms, 6×6×6 k-mesh): 4 s on 16 vCPUs (Intel Xeon).", "DD-RSH-CAM's screened stand-in single point with band energies (2 atoms, 6×6×6 k-mesh, bands at 2 k-points): 8 s on 16 vCPUs (AMD EPYC).", "Together these used 3.7 vCPU-minutes."]}}